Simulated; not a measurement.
{"formula": "Ba2MgAg3In4", "space_group": "P-4m2", "property": "optical response and colour of a metal", "method": {"name": "r²SCAN", "program": "dft", "known_error": "In our tests on 21 metals, its reflectance near 633 nm missed the measured one by 4 percentage points in the median, but by 19 to 28 in copper, TiN and AuAl₂, and in an earlier test by 38 in VN."}, "notes": ["The spectrum is that of independent particles, without local fields or spin–orbit coupling. The free electrons' damping isn't calculated, but taken as 0.1 eV. The transitions between bands are smeared by 0.1 eV, and their lifetimes, which would smooth peaks and dips, are left out.", "A reflectance is a flat surface's at normal incidence, and the colour is that of its mirror reflection in daylight. They and ε are means over polarisations. The film is free-standing and has that mean ε, and the sunlight is AM1.5G. The sphere is far smaller than the wavelength, and a value for a range is a mean over photon energy.", "r²SCAN puts the filled d bands of Ag too high, so any transitions from them begin too low, in a true metal by some tenths of an eV.", "The lowest plasmon is taken as the first energy at which ε₁ rises through zero with an ε₂ under 2, or under 5 if that zero is sharp. The strongest peak of energy loss can lie far higher. Over 8 eV ε₁ often grazes zero, so the plasmon can be many eV wide, and another zero could have counted. Its energy hasn't been tested against measurement."], "values": {"unscreened_plasma_energy_of_free_electrons_eV": 4.58, "least_unscreened_plasma_energy_over_polarisations_eV": 3.64, "polarisation_of_plasmon_and_onset": "across c", "lowest_plasmon_eV": 9.6, "interband_onset_eV": null, "reflectance_percent": {"450 nm": 48, "550 nm": 58, "633 nm": 68, "650 nm": 69}, "permittivity_at_633_nm": {"ε1": -9.5, "ε2": 9.4}, "interband_ε2": {"0.5 eV": 55, "0.75 eV": 34, "1 eV": 27, "1.25 eV": 24, "1.5 eV": 19, "2 eV": 8.9, "3 eV": 7.4, "5 eV": 4.5}, "plasmonic_quality_−ε1/ε2_at_633_nm": 1.0, "colour_CIELAB": {"L*": 81, "a*": 6, "b*": 11, "C*": 12}, "sunlight_absorbed_by_an_opaque_piece_percent": 34, "daylight_through_a_10_nm_film_percent": 43, "width_of_hyperbolic_range_eV": 0.0, "absorption_of_a_small_sphere_in_water_um2_per_um3": {"400 to 700 nm": 29, "700 to 1350 nm": 5.1}, "mean_interband_ε2_from_800_to_2500_nm": 29}, "structure": {"cell": {"a": 4.768, "c": 12.105}, "sites": [["Ba", "2g", 0, 0.5, 0.253], ["Mg", "1a", 0, 0, 0], ["Ag", "1b", 0.5, 0.5, 0], ["Ag", "2g", 0, 0.5, 0.6319], ["In", "1c", 0.5, 0.5, 0.5], ["In", "1d", 0, 0, 0.5], ["In", "2g", 0, 0.5, 0.8657]], "relaxed_in": "r²SCAN", "starting_structure": "a calculated one from the Alexandria database"}, "ground_state": {"method": "r²SCAN", "program": "dft", "energy_above_hull_meV_per_atom": 87, "magnetic_order": "none"}, "notes_on_the_results": {"notes": ["The free electrons' plasma energy is 4.58 eV (5.0 across c and 3.6 along c). The plasmon is given for light polarised across c, where the crystal conducts best. With the transitions between bands, the lowest plasmon lies at 9.60 eV, where that polarisation's ε₁ rises through zero and ε₂, with the free electrons' part, is 0.96.", "For light polarised across c, the ε₂ of the transitions between bands is already over 1 at 0.3 eV, the lowest energy that is looked at, so no onset is given. A clear window, in which it stays under 1 just above the plasmon, is looked for only where the plasmon lies under 5 eV.", "At 633 nm, depending on the polarisation, it reflects 67% across c and 69% along c, a contrast of 2 points.", "Between 0.5 and 5 eV, a small sphere of it in water absorbs with its most prominent peak at 2.32 eV, where its cross-section for each volume is 36 μm² per μm³ and ε is −2.9 + 4.5i for the polarisation that absorbs most. By 5 eV that cross-section has risen further, to 103. The sphere's plasmon needs ε₁ near −3.5 and a small ε₂.", "From 2.50 eV to 3.33 eV, ε₁ is negative for one polarisation and positive for another. But to count as hyperbolic it has to be larger in size than ε₂ in both, and no such range is 0.05 eV wide. Within that stretch it comes nearest at 3.16 eV, where ε is −3.5 + 6.7i across c and 2.6 + 9.2i along c."]}, "run_times": {"this_property": ["r²SCAN single point with independent-particle optics (10 atoms, 256 k-points, 128-point k-mesh for the optics, 159 bands, k·p interpolation between the k-points): 3.6 min on 4 vCPUs (Intel Xeon)."]}}